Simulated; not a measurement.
{"formula": "TiCuAuIn", "space_group": "F-43m", "property": "optical response and colour of a metal", "method": {"name": "r²SCAN", "program": "dft", "known_error": "In our tests on 21 metals, its reflectance near 633 nm missed the measured one by 4 percentage points in the median, but by 19 to 28 in copper, TiN and AuAl₂, and in an earlier test by 38 in VN."}, "notes": ["The spectrum is that of independent particles, without local fields or spin–orbit coupling. The free electrons' damping isn't calculated, but taken as 0.1 eV. The transitions between bands are smeared by 0.1 eV, and their lifetimes, which would smooth peaks and dips, are left out.", "A reflectance is a flat surface's at normal incidence, and the colour is that of its mirror reflection in daylight. They and ε are means over polarisations. The film is free-standing and has that mean ε, and the sunlight is AM1.5G. The sphere is far smaller than the wavelength, and a value for a range is a mean over photon energy. The dip is the lowest clear local minimum from 390 to 750 nm, and its place is only rough.", "The lowest plasmon is taken as the first energy at which ε₁ rises through zero with an ε₂ under 2, or under 5 if that zero is sharp. The strongest peak of energy loss can lie far higher. Over 8 eV ε₁ often grazes zero, so the plasmon can be many eV wide, and another zero could have counted. Its energy hasn't been tested against measurement."], "caution": "The crystal's structure or ground state is in some doubt; see the notes after the results.", "structure": {"cell": {"a": 6.433}, "sites": [["Ti", "4a", 0, 0, 0], ["Cu", "4c", 0.25, 0.25, 0.25], ["Au", "4d", 0.75, 0.75, 0.75], ["In", "4b", 0.5, 0.5, 0.5]], "relaxed_in": "r²SCAN", "starting_structure": "a calculated one from the Open Quantum Materials Database"}, "values": {"unscreened_plasma_energy_of_free_electrons_eV": 3.76, "polarisation_of_plasmon_and_onset": "in the direction in which the crystal conducts best", "lowest_plasmon_eV": 12.66, "interband_onset_eV": null, "reflectance_percent": {"450 nm": 48, "550 nm": 39, "633 nm": 43, "650 nm": 44}, "permittivity_at_633_nm": {"ε1": 4.5, "ε2": 13}, "dip_in_reflectance": {"wavelength_nm": 510, "reflectance_percent": 38}, "interband_ε2": {"0.5 eV": 29, "0.75 eV": 27, "1 eV": 23, "1.25 eV": 22, "1.5 eV": 17, "2 eV": 13, "3 eV": 24, "5 eV": 8.6}, "colour_CIELAB": {"L*": 69, "a*": 7, "b*": -8, "C*": 10}, "sunlight_absorbed_by_an_opaque_piece_percent": 51, "daylight_through_a_10_nm_film_percent": 34, "width_of_hyperbolic_range_eV": null, "absorption_of_a_small_sphere_in_water_um2_per_um3": {"400 to 700 nm": 10, "700 to 1350 nm": 6.3}, "mean_interband_ε2_from_800_to_2500_nm": 24}, "ground_state": {"method": "r²SCAN", "program": "dft", "energy_above_hull_meV_per_atom": 66, "magnetic_order": "antiferromagnetic", "kind_of_order_is_decided_in_this_method": false}, "notes_on_the_results": {"notes": ["The free electrons' plasma energy is 3.76 eV (4.0 at 8° from a, 4.0 at 8° from b and 3.1 along c). The plasmon is given for light polarised in the direction in which the crystal conducts best. That polarisation's ε₁ first rises through zero at 0.89 eV, but with an ε₂ of 23 that is too damped to count as a plasmon. The lowest zero that is sharp, or has little loss, is the plasmon at 12.66 eV.", "Up to 8 eV, the mean ε₂ of the transitions between bands has local peaks of 32 at 0.6 eV and 25 at 3.0 eV. For light polarised in the direction in which the crystal conducts best, the ε₂ of the transitions between bands is already over 1 at 0.3 eV, the lowest energy that is looked at, so no onset is given. A clear window, in which it stays under 1 just above the plasmon, is looked for only where the plasmon lies under 5 eV.", "Between 0.5 and 5 eV, a small sphere of it in water absorbs with its most prominent peak at 2.00 eV, where its cross-section for each volume is 12 μm² per μm³ and ε is 4.9 + 13i. By 5 eV that cross-section has risen further, to 63. The sphere's plasmon needs ε₁ near −3.5 and a small ε₂.", "From 0.39 eV to 0.66 eV, ε₁ is negative for one polarisation and positive for another, and that is the widest of several such stretches. But to count as hyperbolic it has to be larger in size than ε₂ in both, and no such range is 0.05 eV wide. Within that stretch it comes nearest at 0.48 eV, where ε is −38 + 32i along b and 17 + 54i along c.", "r²SCAN puts the filled d bands of Cu and Au too high, so any transitions from them begin too low, in a true metal by some tenths of an eV. These are the figures of the magnetic order that is given, and can change much with that order. The plasma energy and colour can be far off if the moments are false. Its magnetic order, with its orbitals, has less symmetry than the structure, and so adds to any difference between polarisations. Domains, or warmth, would average that part out.", "The order of its spins splits polarisations that the structure makes alike, so its contrast between polarisations and any hyperbolic range may owe something to that order, and aren't given as values.", "The remaining notes are on the crystal's structure and ground state.", "The magnetic order is undecided, since the lowest states are too close to rank with confidence. Only some starts reach its moments, and DFT often gives such a metal moments that the real one lacks, so this one's may not be real.", "In its magnetic order, a distortion strains the crystal by up to 2.1%, which is averaged out in the structure that is given."]}, "run_times": {"this_property": ["r²SCAN single point with independent-particle optics (8 atoms, 1,728 k-points, 115 bands, k·p interpolation between the k-points, spin-polarised): 1.8 min on 16 vCPUs (AMD EPYC)."]}}